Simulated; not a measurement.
{"guest": "C", "face": "Co(0001)", "about": "C on the face and between the atoms under it. That bears on whether it gathers at the face of a growing film of Co, or is buried in it.", "coverage": "1 C atom in the cell, or 2.1 on each nm²", "method": "Plane-wave PAW DFT in VASP 6.6.1, with its usual datasets at 450 eV. rev-vdW-DF2 made the structures, from the proposals of the learned potential PET-MAD. RPBE, BEEF-vdW and r²SCAN+rVV10 are single points on those, with all lengths scaled to each one's own lattice. The face is an ideal one, in a small cell with no other defect, and energies are electronic unless they say otherwise. The slab is Co54, 10.0 Å thick with its lowest 18 atoms held, in a cell of 0.48 nm² by 23.5 Å. Its k-mesh is 3×3 for structures and 5×5 for energies, which are extrapolated from a Gaussian smearing of 0.2 eV, and have a dipole correction. The slab is a ferromagnet in every run, and rev-vdW-DF2's nonlocal term has its form for spin. Against rev-vdW-DF2's, lengths are +1.7% in RPBE, +1.2% in BEEF-vdW, -0.2% in r²SCAN+rVV10. A depth is measured from the surface that a ball of radius 4 Å traces as it rolls over the film's nuclei. An atom is on the face where that is negative, shallow down to 2.15 Å, and deep from there to 4.3 Å.", "search": "PET-MAD relaxed 56 starts of the atom, on the face and under it, and found 9 minima that leave the other atoms on their sites. DFT relaxed the lowest few of each zone. A zone's state is the lowest that ended there. Any structure in which whole planes of the film had slid was set aside, even if lower, since these values are for the unfaulted film. PET-MAD then tried 13 bands between near minima, and 48 pushes of the atom. A top is the highest saddle that DFT converged on the lowest route that was found between two states, and was followed down on both sides. A route may begin at any site on the face whose depth is less than −0.8 Å, since moves along the face are taken to be easier. A lower state or route may exist, and a hop this near the face needn't have the bulk's barrier.", "known_errors": ["Our check against measurements, mostly quoted ones, had only lone atoms in pure metals, with no halogen and only two on a lattice site. It added the interstitials' zero-point energies. For the deepest H's energy against the enthalpy of solution in the bulk, in 14 cases (H), rev-vdW-DF2 was off by a mean 0.11 eV (24% of their mean size), and by 21% in the changes between them, which met our mark. The first figure is 42% in RPBE, 52% in BEEF-vdW and 23% in r²SCAN+rVV10. For the face's state against the deepest, beside the enthalpy of segregation, in 15 cases (C, S, Si and H), rev-vdW-DF2 was off by a mean 0.29 eV (23% of their mean size), and by 56% in the changes between them, which missed our mark. The first figure is 25% in RPBE, 25% in BEEF-vdW and 30% in r²SCAN+rVV10. Those on a lattice site were off by 0.70 eV (50%) and 0.75 eV (79%), against measurements that we had marked beforehand as weak.", "For the barriers against measured ones, most of which are of diffusion in the bulk and were set beside the inner hop's, in 15 cases (C, H, N and O), rev-vdW-DF2 was off by a mean 0.24 eV (18% of their mean size), and by 34% in the changes between them, which missed our mark. The first figure is 17% in RPBE, 19% in BEEF-vdW and 19% in r²SCAN+rVV10.", "In random samples, the differences between a case's states and tops moved by a mean 0.01 eV (1% of their mean size) and at most 0.10 eV, in 174 cases, with two more k-points each way in rev-vdW-DF2. Lone atoms' formation energies then moved by a mean 0.01 eV (1% of their mean size) and at most 0.14 eV, in 171 cases. The Bader charges' grid wasn't tested.", "Our DFT code, a second code with its own datasets, differed on the energies between states and tops by a mean 0.02 eV (1% of their mean size) and at most 0.14 eV, in 122 cases, and in r²SCAN+rVV10 by a mean 0.02 eV (1% of their mean size) and at most 0.15 eV, in 122 cases. It didn't repeat the formation energies.", "On lattice sites, a larger slab moved those differences in rev-vdW-DF2 by a mean 0.11 eV (13% of their mean size) and at most 0.53 eV, in 18 cases, and the formation energies by a mean 0.09 eV (5% of their mean size) and at most 0.59 eV, in 20 cases.", "Between the atoms, a larger slab moved those differences in rev-vdW-DF2 by a mean 0.08 eV (4% of their mean size) and at most 0.37 eV, in 9 cases, and the formation energies by a mean 0.05 eV (4% of their mean size) and at most 0.20 eV, in 9 cases.", "With three times the starts, on the same potential, 1 of 119 states and 1 of 15 tops were new or over 0.05 eV lower."], "states": {"on the face": {"formation_energy_eV": {"from": "CH4 less 2 H2, in the gas", "rev-vdW-DF2": 1.89, "RPBE": 2.27, "BEEF-vdW": 2.14, "r²SCAN+rVV10": 2.52, "range": "0.63 eV, 29% of their mean size", "signs": "agree"}, "in_rev-vdW-DF2": {"depth_Å": -1.23, "height_over_the_clean_face's_outermost_atoms_Å": 1.01, "nearest_neighbours_Å": {"Co": [1.78, 1.78, 1.78]}, "bader_charge_e": -0.57, "largest_move_of_a_film_atom_Å": 0.08, "strain_energy_of_the_film_without_its_guests_on_the_structures_mesh_eV": 0.11, "change_of_the_cell's_moment_μB": -2.0, "wavenumbers_cm-1": "479 484 583", "it_and_its_neighbours_Å": "C 0.00 0.00 1.01; Co -1.29 -0.75 0.04; Co 1.29 -0.75 0.04; Co 0.00 1.49 0.04"}}, "shallow": {"formation_energy_eV": {"from": "CH4 less 2 H2, in the gas", "rev-vdW-DF2": 1.94, "RPBE": 2.37, "BEEF-vdW": 2.26, "r²SCAN+rVV10": 2.59, "range": "0.65 eV, 28% of their mean size", "signs": "agree"}, "energy_over_that_on_the_face_eV": {"rev-vdW-DF2": 0.04, "RPBE": 0.1, "BEEF-vdW": 0.12, "r²SCAN+rVV10": 0.06, "range": "0.08 eV, of values near zero", "signs": "agree"}, "in_rev-vdW-DF2": {"depth_Å": 0.65, "height_over_the_clean_face's_outermost_atoms_Å": -0.8, "nearest_neighbours_Å": {"Co": [1.82, 1.82, 1.82, 1.89, 1.89, 1.89]}, "bader_charge_e": -0.84, "largest_move_of_a_film_atom_Å": 0.2, "strain_energy_of_the_film_without_its_guests_on_the_structures_mesh_eV": 0.6, "change_of_the_cell's_moment_μB": -2.4, "wavenumbers_cm-1": "609 616 617", "it_and_its_neighbours_Å": "C 0.00 0.00 -0.80; Co 0.00 -1.56 0.15; Co -1.35 0.78 0.15; Co 1.35 0.78 0.15; Co -1.28 -0.74 -1.97; Co 0.00 1.48 -1.97; Co 1.28 -0.74 -1.97"}}, "deep": {"formation_energy_eV": {"from": "CH4 less 2 H2, in the gas", "rev-vdW-DF2": 1.91, "RPBE": 2.32, "BEEF-vdW": 2.22, "r²SCAN+rVV10": 2.45, "range": "0.54 eV, 24% of their mean size", "signs": "agree"}, "energy_over_that_on_the_face_eV": {"rev-vdW-DF2": 0.02, "RPBE": 0.05, "BEEF-vdW": 0.08, "r²SCAN+rVV10": -0.08, "range": "0.16 eV, of values near zero", "signs": "differ"}, "in_rev-vdW-DF2": {"depth_Å": 2.75, "height_over_the_clean_face's_outermost_atoms_Å": -2.91, "nearest_neighbours_Å": {"Co": [1.84, 1.84, 1.84, 1.85, 1.85, 1.85]}, "bader_charge_e": -0.83, "largest_move_of_a_film_atom_Å": 0.13, "strain_energy_of_the_film_without_its_guests_on_the_structures_mesh_eV": 0.42, "change_of_the_cell's_moment_μB": -2.0, "wavenumbers_cm-1": "641 643 667", "it_and_its_neighbours_Å": "C 0.00 0.00 -2.91; Co 0.00 -1.49 -3.99; Co -1.29 0.75 -3.99; Co 1.29 0.75 -3.99; Co 0.00 1.51 -1.84; Co 1.30 -0.75 -1.84; Co -1.30 -0.75 -1.84"}}}, "barriers": {"rates": "By transition-state theory for one atom, at kT/h over the highest in free energy of the top and the two states, with no tunnelling or count of equivalent paths. Only that atom vibrates, harmonically and as in rev-vdW-DF2, with modes under 50 cm⁻¹ raised to that. At a top it has the two modes across its own motion.", "°C": [200, 300, 400], "from the face to the shallow state": {"route": "PET-MAD's route has 1 saddle.", "inward": {"barrier_eV": {"rev-vdW-DF2": 1.14, "RPBE": 1.06, "BEEF-vdW": 1.12, "r²SCAN+rVV10": 1.32, "range": "0.26 eV, 22% of their mean size"}, "rev-vdW-DF2_zero_point_change_to_the_top_eV": 0.0, "rev-vdW-DF2_prefactor_at_300_°C_per_s": "6.3e+12", "log10_rate_constant_per_s": {"rev-vdW-DF2": [0.7, 2.8, 4.3], "RPBE": [1.5, 3.5, 4.9], "BEEF-vdW": [0.9, 3.0, 4.5], "r²SCAN+rVV10": [-1.2, 1.2, 3.0], "range": [2.7, 2.3, 1.9]}}, "outward": {"barrier_eV": {"rev-vdW-DF2": 1.1, "RPBE": 0.97, "BEEF-vdW": 1.0, "r²SCAN+rVV10": 1.25, "range": "0.28 eV, 26% of their mean size"}, "rev-vdW-DF2_zero_point_change_to_the_top_eV": -0.02, "rev-vdW-DF2_prefactor_at_300_°C_per_s": "8.1e+12", "log10_rate_constant_per_s": {"rev-vdW-DF2": [1.4, 3.5, 4.9], "RPBE": [2.8, 4.6, 5.9], "BEEF-vdW": [2.5, 4.3, 5.6], "r²SCAN+rVV10": [-0.3, 2.1, 3.7], "range": [3.1, 2.5, 2.2]}}, "top_in_rev-vdW-DF2": {"depth_Å": -0.46, "height_over_the_clean_face's_outermost_atoms_Å": 0.17, "nearest_neighbours_Å": {"Co": [1.71, 1.71, 1.71]}, "bader_charge_e": -0.63, "largest_move_of_a_film_atom_Å": 0.29, "strain_energy_of_the_film_without_its_guests_on_the_structures_mesh_eV": 1.06, "change_of_the_cell's_moment_μB": -2.8, "wavenumbers_cm-1": "747 750", "it_and_its_neighbours_Å": "C 0.00 0.00 0.17; Co -1.48 0.85 0.07; Co 1.48 0.85 0.07; Co 0.00 -1.71 0.07"}, "minima_on_its_two_sides_in_rev-vdW-DF2": {"outer": {"is": "on the face", "depth_Å": -1.28, "eV_against_the_top_on_the_structures_mesh": -0.9}, "inner": {"is": "shallow", "depth_Å": 0.65, "eV_against_the_top_on_the_structures_mesh": -1.13}}}, "from the shallow state to the deep state": {"route": "PET-MAD's route has 1 saddle. DFT tried the tops of 2 routes.", "inward": {"barrier_eV": {"rev-vdW-DF2": 1.81, "RPBE": 1.7, "BEEF-vdW": 1.74, "r²SCAN+rVV10": 1.91, "range": "0.21 eV, 12% of their mean size"}, "rev-vdW-DF2_zero_point_change_to_the_top_eV": -0.02, "rev-vdW-DF2_prefactor_at_300_°C_per_s": "8.0e+12", "log10_rate_constant_per_s": {"rev-vdW-DF2": [-6.2, -2.8, -0.5], "RPBE": [-5.0, -1.9, 0.4], "BEEF-vdW": [-5.4, -2.2, 0.1], "r²SCAN+rVV10": [-7.3, -3.7, -1.2], "range": [2.3, 1.8, 1.6]}}, "outward": {"barrier_eV": {"rev-vdW-DF2": 1.83, "RPBE": 1.75, "BEEF-vdW": 1.77, "r²SCAN+rVV10": 2.05, "range": "0.30 eV, 16% of their mean size"}, "rev-vdW-DF2_zero_point_change_to_the_top_eV": -0.03, "rev-vdW-DF2_prefactor_at_300_°C_per_s": "8.6e+12", "log10_rate_constant_per_s": {"rev-vdW-DF2": [-6.3, -2.9, -0.5], "RPBE": [-5.4, -2.2, 0.1], "BEEF-vdW": [-5.7, -2.4, -0.1], "r²SCAN+rVV10": [-8.7, -4.9, -2.2], "range": [3.3, 2.7, 2.3]}}, "top_in_rev-vdW-DF2": {"depth_Å": 1.74, "height_over_the_clean_face's_outermost_atoms_Å": -1.79, "nearest_neighbours_Å": {"Co": [1.72, 1.72, 1.73, 1.81, 2.06]}, "bader_charge_e": -0.64, "largest_move_of_a_film_atom_Å": 0.29, "strain_energy_of_the_film_without_its_guests_on_the_structures_mesh_eV": 1.43, "change_of_the_cell's_moment_μB": -3.1, "wavenumbers_cm-1": "748 762", "it_and_its_neighbours_Å": "C 0.00 0.00 -1.79; Co 1.48 0.85 -2.00; Co -1.48 0.85 -2.00; Co 0.00 -1.71 -1.99; Co 0.00 -0.01 0.02; Co 0.00 -0.01 -3.85"}, "minima_on_its_two_sides_in_rev-vdW-DF2": {"outer": {"is": "shallow", "depth_Å": 1.39, "eV_against_the_top_on_the_structures_mesh": -0.99}, "inner": {"is": "shallow", "depth_Å": 1.92, "eV_against_the_top_on_the_structures_mesh": -0.04}}}}, "doubts": ["Some of these results are doubtful; see the notes after them."], "notes_on_the_results": {"doubts": ["The top before the deep state isn't on PET-MAD's lowest route, which gave none in DFT, so it may be too high. The search hadn't ended after 32 DFT calculations."]}, "run_times": ["rev-vdW-DF2 single points on a crystal at several volumes in VASP (2 atoms): 432 s on 16 vCPUs (AMD EPYC).", "RPBE single points on a crystal at several volumes in VASP (2 atoms): 76 s on 16 vCPUs (AMD EPYC).", "BEEF-vdW single points on a crystal at several volumes in VASP (2 atoms): 399 s on 16 vCPUs (AMD EPYC).", "r²SCAN+rVV10 single points on a crystal at several volumes in VASP (2 atoms): 214 s on 16 vCPUs (AMD EPYC).", "a search with the learned potential PET-MAD, 7 runs (54 to 55 atoms): 4 to 3,607 s each on 16 vCPUs (AMD EPYC, Intel Xeon).", "rev-vdW-DF2 relaxation of a slab in VASP, with the learned potential PET-MAD choosing the steps, 10 runs (54 to 55 atoms): 1,512 to 4,461 s each on 16 vCPUs (AMD EPYC, Intel Xeon).", "rev-vdW-DF2 single point on a slab in VASP, with Bader's charges by critic2, 6 runs (54 to 55 atoms): 1,714 to 11,232 s each on 16 vCPUs (AMD EPYC).", "RPBE, BEEF-vdW and r²SCAN+rVV10 single points on a slab in VASP, 6 runs (54 to 55 atoms): 5,704 to 14,838 s each on 16 vCPUs (AMD EPYC, Intel Xeon).", "rev-vdW-DF2 test for spin, force constants of a guest, and single point without it in VASP, 5 runs (55 atoms): 3,880 to 5,141 s each on 16 vCPUs (AMD EPYC, Intel Xeon).", "rev-vdW-DF2 search for a saddle in VASP, with the learned potential PET-MAD choosing the steps, 3 runs (55 atoms): 4,360 to 7,974 s each on 16 vCPUs (AMD EPYC, Intel Xeon).", "rev-vdW-DF2 relaxations from a saddle's two sides in VASP, with the learned potential PET-MAD choosing the steps, 3 runs (55 atoms): 3,601 to 9,521 s each on 16 vCPUs (AMD EPYC, Intel Xeon).", "rev-vdW-DF2 band between two minima in VASP, with the learned potential PET-MAD choosing the steps, 3 runs (55 atoms): 13,202 to 29,739 s each on 32 vCPUs (AMD EPYC, Intel Xeon).", "rev-vdW-DF2 relaxation of a molecule, and its single points in four functionals, in VASP, 2 runs (2 to 5 atoms): 132 to 153 s each on 16 vCPUs (AMD EPYC)."]}